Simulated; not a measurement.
{"title": "A matched pair for the selective deposition of HfO₂: Hf(NMe₂)₄, with pyridine as the inhibitor, on W(110) and on SiOCH", "precursor": "Hf(NMe₂)₄ [tetrakis(dimethylamido)hafnium]", "inhibitor": "pyridine", "co-reactant": "H₂O [water]", "series": ["Selective deposition: Hf(NMe₂)₄ [tetrakis(dimethylamido)hafnium], after each inhibitor, on two surfaces. The first is bare W(110), and the second is methylated amorphous SiO₂ (a model of SiOCH), with 2.8 Si–CH₃ and 1.4 OH per nm²", "Selective deposition: Hf(NMe₂)₄ [tetrakis(dimethylamido)hafnium], after pyridine, on two surfaces. The first is bare W(110), and the second is each member in turn"], "method": "Plane-wave PAW DFT, on periodic slabs. Learned potentials quenched any glass and proposed the poses and paths, and r²SCAN+rVV10 refined the lowest, so it gives the structures, bond lengths and charges. The other functionals' energies are single points on those structures, with hybrids only where the slab has a gap. A lower pose or path may exist, and only a few sorts of first reaction were searched. On a layer those were up to three sorts at what is left of the surface, and one attack on the inhibitor.", "known_errors": "Such calculations failed our test of whether they predict a measured selectivity. A kinetic rule, which we fixed beforehand, turned their energies into a call of growth on one surface, on the other, or with no selectivity. It was right for 22 of 50 published cases (44%), where always saying “no selectivity” is right for 25. Of the 25 selective cases it got 6 and had 3 backwards, and it called 9 of the other 25 selective. Where all the functionals agreed it was right for 19 of 38. On 24 further cases it got 11, as does that same guess. This tests the slabs, the energies and that rule together, and says nothing of any one energy's accuracy. The simpler comparisons of rates that are given here weren't tested themselves, and neither they nor the methods' agreement should be read as a forecast of whether or where a film grows. Each surface is one small, ideal patch, which is taken to stay as it is. A rate is that of the most reactive site that was found, however scarce, so a face with few such sites can seem as reactive as one with many. Steps, grain boundaries, dirt, later reactions, the precursor's decomposition in the gas and the growth of nuclei are left out, so a ratio of first steps' rates isn't a film's selectivity. This method's transition states missed our check against measurements: r²SCAN+rVV10 put 18 of 19, mostly of small molecules on silicon and metals, lower against the gas than experiments do, and was off by 0.38 eV on average (76% of their mean size, or 3.7 decades in a rate at 250 °C), and rev-vdW-DF2 by 0.30 eV (59%). A second check judged r²SCAN+rVV10's mean errors by pass marks that we fixed beforehand. Its measurements are mostly of small molecules, and its desorptions mostly of weakly bound ones, near 200 K. The 55 free-energy barriers to desorption from metals were 22% off, mostly too high, which passes, but is no better than guessing one value for all (rev-vdW-DF2 was 30% off, mostly too low, and misses). Without Au and Ag r²SCAN+rVV10's error is 32%, which would miss. The 31 on bare oxides and graphite were 18% off, which passes (rev-vdW-DF2 was 29% off, and misses). The 20 prefactors of desorption were 1.5 decades off, mostly too high, which only just passes, but is no better than guessing one value for all. The 16 free-energy barriers to a first reaction on metals were 26% off, mostly too low, which misses (rev-vdW-DF2 was 26% off, mostly too low, and misses). The 14 free-energy barriers to a layer's decomposition on metals were 51% off, mostly too high, which misses, and is no better than guessing one value for all (rev-vdW-DF2 was 50% off, and misses). The worst was four times too high, in a perfect layer that left its fragments no free site, and 3 more layers gave no value. The 10 chances that a precursor reacts at a collision were 4.2 decades off, too high in 8, which misses, and is no better than guessing one value for all (rev-vdW-DF2 was 4.0 decades off, too high in 8, and misses). About half of those references are our estimates from the dose that saturates a face, whereas the calculation is for its best site. The 12 chances that H₂ or CH₄ reacts at a collision with a metal were 1.6 decades off, too high in 12, which passes (rev-vdW-DF2 was 1.0 decades off, too high in 10, and passes). The 43 full layers' densities were 27% off, which misses. On metals the outcome was right for 42 of 43 molecules that react on heating, and 18 of 27 that leave whole, which misses. Another 5 of its slowest cases hadn't ended. No rate was checked for a precursor of Mo, Ru or Hf, on a native oxide, or for any precursor on a layer. The SiOCH slab may not be in its lowest form. ", "definitions": "Energies are electronic ones, in eV, with no zero-point term. A binding energy, a top and a reaction energy count from the surface and the molecule apart, and are negative where they lie lower. A reaction's top is its highest saddle, or what stands in for one, and its products may lie higher still. Its barrier is that top above the whole molecule's bound state, as it's given. No barrier was searched between that state and the gas or a path's start, so the desorption barrier is taken as the binding's size. A reaction's values are those of the site where its path was followed, and its product may lie lower at another. A table of the fastest reaction's rates takes each method's own fastest at each temperature. But on a layer each reaction's way in from the gas was followed too, and gives the top where it's the harder step. A layer's loss counts from the intact layer, with any co-reactant apart. It's that of one of the better-held molecules, so a weaker one may go sooner, and the last ones later. A method that has no value for it is given r²SCAN+rVV10's in the fates. Those and the uptakes are a freshly dosed layer's, before any co-reactant. A star marks what is bound to the surface, and ·H a molecule or ligand that has taken up a hydrogen.", "rates": {"about": "Rates are by transition-state theory, from each named method's energies on r²SCAN+rVV10's structures, with a value for each temperature. The spread is the range of the methods' logarithms. rev-vdW-DF2 and optB88-vdW are close kin, so their agreement shows little. Gases are ideal, with their translation, rigid rotation, symmetry number and spin. Calculated vibrations are r²SCAN+rVV10's harmonic ones, of the whole molecule and of the surface's light atoms that it engages. A small imaginary one counts as real, and any under 50 cm⁻¹ is raised to that. Estimated vibrations come from a rule of ours, which turns a gas's rigid motions into soft vibrations and is fitted to calculated ones, so their prefactors are only typical ones. On 919 calculated states, most of them outside that fit, it misses the free energy's thermal part by 12% on average (about 13-fold in a rate at 280 °C), and by far more with bulky ligands, so it's shifted to match a like calculated state where there is one. For a bulky precursor that is bonded or reacting on an insulator's layer, that shift instead comes from fits of ours to how tightly its structure is held, made on about 4,000 calculated states. With each face left out in turn, they miss those states' thermal part by 5% on average (about threefold in a rate at 250 °C). They're less sure in the most crowded states, and at a top that is no saddle. On a conductor's layer the same fits are used, and are less sure, since they were made on insulators. They're corrected there by half of their mean miss on the clean face, for that precursor or else for others. Every site is taken to cover 0.2 nm², to match the calculated one, to ignore its neighbours and to trap each molecule that strikes it while it's empty. Desorption follows from that by detailed balance. “At once” marks a constant over kT/h, about 10¹³ s⁻¹, where this theory fails and no spread is given. A reaction's rate is how fast an unreacted site is converted for good, if that were its only reaction. A product can fall back until its by-product leaves, or until a further step uses it up, which is assumed to take a second. Only the time that a site spends unreacted is counted, so a rate can exceed that step's. A reaction with no barrier, whose product lies below the bound molecule, is taken straight from the gas, with no wait as that molecule, so its rate is an upper limit. A layer's group that leaves as a molecule counts as lost only once it's in the gas. An H atom that splits off an arriving molecule on a metal is assumed not to return. The rate includes the wait for a molecule, so it can't exceed the collisions, and methods that all reach that limit may still differ on the barrier. Tunnelling, other conformers and a weakly bound molecule's free gliding are left out, so the spread isn't the whole error. These are single steps on an ideal face, and not rates of growth.", "celsius": [150, 250, 350], "pressures_Pa": {"inhibitor": 100, "co-reactant": 100}}, "surfaces": {"W(110)": {"is": "bare W(110)", "work_function_eV": {"r²SCAN+rVV10": 4.99}}, "SiOCH": {"is": "methylated amorphous SiO₂ (a model of SiOCH), with 2.8 Si–CH₃ and 1.4 OH per nm²", "note": "This is one patch of 1.5 nm² of one glass, whose sites differ from each other and from other patches'. It has strained small rings, and hollows about 5 Å deep. Its methyls are all on top, where a real low-k film also has them inside, and often pores.", "slab's_band_edges_from_the_vacuum_eV": {"r²SCAN+rVV10": {"highest_filled": -7.73, "lowest_empty": -1.43}, "HSE06-D3(BJ)": {"highest_filled": -8.57, "lowest_empty": -1.24}}}}, "precursor_on_the_clean_surfaces": {"W(110)": {"cell": "1.13 nm², 64 atoms before the gas, 3×3 k-points and 510 eV", "whole_molecule": {"held_by": "3 bonds between its Hf and the face's W and 3 bonds between its N and the face's W", "shortest_distances_Å": {"its Hf to the face's W": 2.97, "its N to the face's W": 2.3}, "its_most_stretched_bond": "Hf–N, by 7%", "bader_charge_of_the_bound_molecule_e": -0.37, "binding_energy_eV": {"r²SCAN+rVV10": -4.02, "rev-vdW-DF2": -3.41, "optB88-vdW": -3.36, "spread": "0.66 eV (16%)"}, "vibrations": "calculated", "desorption": {"log10_prefactor_per_second_at_250_C": 23.8, "log10_rate_constant_per_second": {"r²SCAN+rVV10": [-23.7, -14.6, -8.5], "rev-vdW-DF2": [-16.6, -8.8, -3.6], "optB88-vdW": [-15.9, -8.3, -3.2], "spread": [7.8, 6.3, 5.3]}}}, "fastest_reaction_by_r²SCAN+rVV10_at_250_C": {"equation": "Hf(NMe₂)₄ → C₈H₂₃HfN₄* + H*, by C–H scission", "sort": "scission of one of its C–H bonds", "lengths_at_its_top_Å": {"C–H, parting": 1.48}, "bader_charge_of_the_gas's_atoms_at_its_end_e": -1.24, "barrier_eV": {"r²SCAN+rVV10": 0.4, "rev-vdW-DF2": 0.37, "optB88-vdW": 0.44, "spread": "0.07 eV (18%)"}, "top_eV": {"r²SCAN+rVV10": -3.62, "rev-vdW-DF2": -3.04, "optB88-vdW": -2.92, "spread": "0.70 eV (19%)"}, "reaction_energy_eV": {"r²SCAN+rVV10": -4.89, "rev-vdW-DF2": -4.13, "optB88-vdW": -3.96, "spread": "0.93 eV (19%)"}, "vibrations": "calculated", "log10_prefactor_per_second_at_250_C": 13.2}, "log10_rate_of_the_fastest_reaction_per_site_per_second": {"r²SCAN+rVV10": [4.1, 4.1, 4.0], "rev-vdW-DF2": [4.1, 4.1, 4.0], "optB88-vdW": [4.1, 4.1, 4.0], "spread": [0.0, 0.0, 0.0]}, "other_reactions": [{"equation": "Hf(NMe₂)₄ → Hf(NMe₂)₃* + NMe₂*", "doubts": ["Some of these results are doubtful; see the notes after them."], "r²SCAN+rVV10": {"top_eV": -3.58, "reaction_energy_eV": -4.24}, "notes_on_the_results": {"doubts": ["At 250 °C its product mostly falls back.", "One of its bonds parts where no saddle was located, so its saddle is that of another stage."]}}]}, "SiOCH": {"cell": "1.45 nm², 109 atoms before the gas, 1×1 k-points and 540 eV", "whole_molecule": {"held_by": "1 bond between its Hf and the face's O and 1 bond between its N and the face's Si", "shortest_distances_Å": {"its Hf to the face's O": 2.18, "its N to the face's Si": 1.95}, "its_most_stretched_bond": "Hf–N, by 14%", "bader_charge_of_the_bound_molecule_e": 0.03, "binding_energy_eV": {"r²SCAN+rVV10": -1.24, "rev-vdW-DF2": -1.01, "optB88-vdW": -1.37, "HSE06-D3(BJ)": -1.23, "ωB97M-V": -1.37, "spread": "0.36 eV (29%)"}, "vibrations": "calculated", "desorption": {"log10_prefactor_per_second_at_250_C": 22.2, "log10_rate_constant_per_second": {"r²SCAN+rVV10": [9.4, 11.9, "at once"], "rev-vdW-DF2": [12.1, "at once", "at once"], "optB88-vdW": [7.8, 10.5, 12.4], "HSE06-D3(BJ)": [9.4, 11.9, "at once"], "ωB97M-V": [7.8, 10.6, 12.5], "spread": [4.3, null, null]}}}, "fastest_reaction_by_r²SCAN+rVV10_at_250_C": {"equation": "O–H* + Hf(NMe₂)₄ → O–Hf(NMe₂)₃* + HNMe₂", "doubts": ["Some of these results are doubtful; see the notes after them."], "sort": "exchange of its NMe₂ with the face's O–H", "reaction_energy_with_the_by_product_in_the_gas_eV": {"r²SCAN+rVV10": -1.59, "rev-vdW-DF2": -1.5, "optB88-vdW": -1.76, "HSE06-D3(BJ)": -1.75, "ωB97M-V": -1.67, "spread": "0.26 eV (16%)"}, "desorption_barrier_of_the_by_product_eV": {"r²SCAN+rVV10": 0.82, "rev-vdW-DF2": 0.71, "optB88-vdW": 0.85, "HSE06-D3(BJ)": 0.75, "ωB97M-V": 0.87, "spread": "0.16 eV (20%)"}, "vibrations": "calculated", "notes_on_the_results": {"doubts": ["No barrier was found on the path to its product, so its rate is an upper limit."]}}, "log10_rate_of_the_fastest_reaction_per_site_per_second": {"r²SCAN+rVV10": [4.1, 4.1, 4.0], "rev-vdW-DF2": [4.1, 4.1, 4.0], "optB88-vdW": [4.1, 4.1, 4.0], "HSE06-D3(BJ)": [4.1, 4.1, 4.0], "ωB97M-V": [4.1, 4.1, 4.0], "spread": [0.0, 0.0, 0.0]}}}, "inhibitor_on_the_clean_surfaces": {"W(110)": {"cell": "1.13 nm², 64 atoms before the gas, 3×3 k-points and 510 eV", "whole_molecule": {"held_by": "1 bond between its N and the face's W and 9 bonds between its C and the face's W", "shortest_distances_Å": {"its N to the face's W": 2.08, "its C to the face's W": 2.19}, "its_most_stretched_bond": "N–C, by 6%", "bader_charge_of_the_bound_molecule_e": -1.25, "binding_energy_eV": {"r²SCAN+rVV10": -3.34, "rev-vdW-DF2": -2.88, "optB88-vdW": -2.62, "spread": "0.72 eV (22%)"}, "vibrations": "calculated", "desorption": {"log10_prefactor_per_second_at_250_C": 18.5, "log10_rate_constant_per_second": {"r²SCAN+rVV10": [-21.6, -13.9, -8.7], "rev-vdW-DF2": [-16.1, -9.5, -5.0], "optB88-vdW": [-12.9, -6.9, -2.9], "spread": [8.7, 7.0]}}}, "fastest_reaction_by_r²SCAN+rVV10_at_250_C": {"equation": "pyridine → C₅H₄N* + H*, by C–H scission", "doubts": ["Some of these results are doubtful; see the notes after them."], "sort": "scission of one of its C–H bonds", "lengths_at_its_top_Å": {"C–H, parting": 1.65}, "bader_charge_of_the_gas's_atoms_at_its_end_e": -1.91, "barrier_eV": {"r²SCAN+rVV10": 0.79, "rev-vdW-DF2": 0.72, "optB88-vdW": 0.75, "spread": "0.07 eV (9%)"}, "top_eV": {"r²SCAN+rVV10": -2.56, "rev-vdW-DF2": -2.16, "optB88-vdW": -1.87, "spread": "0.69 eV (27%)"}, "reaction_energy_eV": {"r²SCAN+rVV10": -3.61, "rev-vdW-DF2": -3.11, "optB88-vdW": -2.83, "spread": "0.78 eV (22%)"}, "vibrations": "calculated", "log10_prefactor_per_second_at_250_C": 13.5, "notes_on_the_results": {"doubts": ["By r²SCAN+rVV10 at 250 °C its H could return within a second, so its rate holds only if that H is carried off."]}}, "log10_rate_of_the_fastest_reaction_per_site_per_second": {"r²SCAN+rVV10": [5.2, 5.4, 5.4], "rev-vdW-DF2": [5.4, 5.4, 5.4], "optB88-vdW": [5.3, 5.4, 5.4], "spread": [0.2, 0.0, 0.0]}}, "SiOCH": {"cell": "1.45 nm², 109 atoms before the gas, 1×1 k-points and 540 eV", "whole_molecule": {"held_by": "1 hydrogen bond between its N and the face's H", "shortest_distances_Å": {"its N to the face's H": 1.63}, "bader_charge_of_the_bound_molecule_e": 0.08, "binding_energy_eV": {"r²SCAN+rVV10": -0.84, "rev-vdW-DF2": -0.81, "optB88-vdW": -0.98, "HSE06-D3(BJ)": -0.92, "ωB97M-V": -0.82, "spread": "0.17 eV (20%)"}, "vibrations": "calculated", "desorption": {"log10_prefactor_per_second_at_250_C": 16.6, "log10_rate_constant_per_second": {"r²SCAN+rVV10": [7.7, 9.4, 10.6], "rev-vdW-DF2": [8.1, 10.8], "optB88-vdW": [6.1, 8.1, 9.4], "HSE06-D3(BJ)": [6.7, 8.6], "ωB97M-V": [8.0, 9.6, 10.7]}}}, "reactions": "None was found, of the sorts that are searched."}}, "inhibitor_layers": {"W(110)": {"form": "a layer of C₅H₄N from pyridine, held by N–W and C–W bonds (pyridine → C₅H₄N* + ½ H₂)", "molecules_in_the_cell": 7, "molecules_per_nm2": 4.7, "height_Å": 5.1, "bonds_to_the_face": {"N–W": {"for_each_molecule": 1.6, "mean_Å": 2.21}, "C–W": {"for_each_molecule": 2.1, "mean_Å": 2.31}}, "share_of_the_face_hidden_from_above": 0.95, "widest_opening_from_above_Å": 1.1, "widest_opening_with_one_missing_Å": 2.1, "energy_of_adding_the_first_eV": {"r²SCAN+rVV10": -2.52, "rev-vdW-DF2": -2.24, "optB88-vdW": -2.05, "spread": "0.47 eV (19%)"}, "loss_by_H₂O": {"equation": "C₅H₄N* + H₂O → pyridine + OH*", "doubts": ["Some of these results are doubtful; see the notes after them."], "reaction_energy_with_the_by_product_in_the_gas_eV": {"r²SCAN+rVV10": 0.37, "rev-vdW-DF2": 0.43, "optB88-vdW": 0.53, "spread": "0.16 eV (43%)"}, "vibrations": "calculated", "notes_on_the_results": {"doubts": ["Its path passes through a minimum at -1.53 eV in r²SCAN+rVV10, and its rate includes the wait there, with another state's vibrations standing in for that minimum's.", "The layer is crowded, in that its weakest molecule gains 1.6 eV less than a lone one in r²SCAN+rVV10. Any one molecule's loss can relieve that, so a fast loss may only thin the layer."]}}}, "SiOCH": {"no_layer": "No layer was built, since by r²SCAN+rVV10 the whole molecule leaves within a second even at 100 °C, and no reaction that was found would leave a lasting product within an hour at 1 kPa and up to 400 °C."}}, "precursor_on_a_full_layer": {"W(110)": {"cell": "1.48 nm², with 154 atoms in the slab and its layer, 2×2 k-points and a cutoff of 510 eV", "whole_molecule": {"held_by": "no bond or hydrogen bond, going by distances", "shortest_distances_Å": {"its H to an inhibitor's H": 2.14}, "height_of_its_Hf_above_the_undisturbed_layer's_highest_heavy_atom_Å": 3.8, "bader_charge_of_the_bound_molecule_e": 0.01, "binding_energy_eV": {"r²SCAN+rVV10": -0.69, "rev-vdW-DF2": -0.58, "optB88-vdW": -0.85, "spread": "0.27 eV (39%)"}, "vibrations": "estimated", "desorption": {"log10_rate_constant_per_second": {"r²SCAN+rVV10": [12.2, "at once", "at once"], "rev-vdW-DF2": ["at once", "at once", "at once"], "optB88-vdW": [10.4, 12.0, "at once"]}}}, "fastest_reaction_by_r²SCAN+rVV10_at_250_C": {"equation": "Hf(NMe₂)₄ → C₈H₂₃HfN₄* + H*, by C–H scission", "doubts": ["Some of these results are doubtful; see the notes after them."], "sort": "scission of one of its C–H bonds", "lengths_at_its_top_Å": {"C–H, parting": 1.66}, "barrier_eV": {"r²SCAN+rVV10": 2.18, "rev-vdW-DF2": 2.34, "optB88-vdW": 2.39, "spread": "0.21 eV (10%)"}, "top_eV": {"r²SCAN+rVV10": 1.49, "rev-vdW-DF2": 1.77, "optB88-vdW": 1.54, "spread": "0.28 eV (19%)"}, "reaction_energy_eV": {"r²SCAN+rVV10": 0.72, "rev-vdW-DF2": 0.92, "optB88-vdW": 0.67, "spread": "0.25 eV (35%)"}, "vibrations": "estimated", "log10_prefactor_per_second_at_250_C": 9.1, "notes_on_the_results": {"doubts": ["By r²SCAN+rVV10 at 250 °C its H could return within a second, so its rate holds only if that H is carried off.", "The search moved inhibitors by up to 1.6 Å across the face, and the energies include that. No barrier to those moves was calculated, so the layer may block more than this shows."]}}, "log10_rate_of_the_fastest_reaction_per_site_per_second": {"r²SCAN+rVV10": [-22.7, -19.6, -17.4], "rev-vdW-DF2": [-26.0, -22.3, -19.6], "optB88-vdW": [-23.4, -20.1, -17.8], "spread": [3.3, 2.7, 2.2]}, "other_reactions": [{"equation": "Hf(NMe₂)₄ → Hf(NMe₂)₃* + NMe₂*", "doubts": ["Its way in between the inhibitors wasn't followed all the way from the gas, and may have a higher point.", "Some of these results are doubtful; see the notes after them."], "r²SCAN+rVV10": {"top_eV": 2.4, "reaction_energy_eV": 1.28}, "notes_on_the_results": {"doubts": ["Its saddle wasn't followed down to the reactants and the products.", "The search moved inhibitors by up to 2.4 Å across the face, and the energies include that. No barrier to those moves was calculated, so the layer may block more than this shows."]}}]}}, "precursor_on_a_layer_with_one_molecule_missing": {"W(110)": {"cell": "1.48 nm², with 144 atoms in the slab and its layer, 2×2 k-points and a cutoff of 510 eV", "doubts": ["Some of these results are doubtful; see the notes after them."], "whole_molecule": {"held_by": "no bond or hydrogen bond, going by distances", "shortest_distances_Å": {"its H to an inhibitor's H": 2.19}, "height_of_its_Hf_above_the_undisturbed_layer's_highest_heavy_atom_Å": 2.6, "bader_charge_of_the_bound_molecule_e": 0.0, "binding_energy_eV": {"r²SCAN+rVV10": -0.77, "rev-vdW-DF2": -0.63, "optB88-vdW": -0.97, "spread": "0.34 eV (44%)"}, "vibrations": "estimated", "desorption": {"log10_prefactor_per_second_at_250_C": 19.1, "log10_rate_constant_per_second": {"r²SCAN+rVV10": [11.2, 12.7, "at once"], "rev-vdW-DF2": [12.9, "at once", "at once"], "optB88-vdW": [8.9, 10.9, 12.2], "spread": [4.0, null, null]}}}, "fastest_reaction_by_r²SCAN+rVV10_at_250_C": {"equation": "Hf(NMe₂)₄ → C₈H₂₃HfN₄* + H*, by C–H scission", "doubts": ["Some of these results are doubtful; see the notes after them."], "sort": "scission of one of its C–H bonds", "lengths_at_its_top_Å": {"C–H, parting": 1.66}, "vibrations": "estimated", "notes_on_the_results": {"doubts": ["By r²SCAN+rVV10 at 250 °C its H could return within a second, so its rate holds only if that H is carried off.", "The search moved inhibitors by up to 3.1 Å across the face, and the energies include that. No barrier to those moves was calculated, so the layer may block more than this shows."]}}, "other_reactions": [{"equation": "Hf(NMe₂)₄ → Hf(NMe₂)₃* + NMe₂*", "doubts": ["Some of these results are doubtful; see the notes after them."], "notes_on_the_results": {"doubts": ["The search took the layer to a lower form. Relaxed alone in r²SCAN+rVV10, it lies 0.18 eV lower for the reaction's top, and that energy counts from it. No barrier to the layer's change was calculated.", "The search moved inhibitors by up to 2.2 Å across the face, and the energies include that. No barrier to those moves was calculated, so the layer may block more than this shows."]}}], "notes_on_the_results": {"doubts": ["The search took the layer to a lower form. Relaxed alone in r²SCAN+rVV10, it lies 0.38 eV lower for the bound precursor, and that energy counts from it. No barrier to the layer's change was calculated."]}}}, "comparison": {"about": "These are calculated steps on ideal slabs, and no forecast of whether or where a film grows, even where the methods agree. A rule that we built on such steps called 22 of 50 published cases of selective deposition rightly (44%), where always saying “no selectivity” gets 25. What follows comes from the same states as the rates above. The precursor's uptake is how often an empty site gains it for at least a second. Where the bound molecule stays that long, every collision is assumed to count, less any that a calculated saddle before that state turns back. Otherwise it's the collisions times the chance of its likeliest reaction that leaves its central atom there. It has a range where a product can fall back or carry that atom off, or where the whole molecule, if it ignored its neighbours, would fill most sites but leaves within a second, as the further step that uses that state up takes a second or no time. Where r²SCAN+rVV10 has a by-product leave within that second, its calculated exit is the further step, and gives no range. By our own criterion the inhibitor stays where a lone molecule takes the layer's form within 100 s at 100 Pa, and then can't return to the gas within a second. A form that loses an H to a metal, or an acidic one to a bare metallic nitride's N or a metal's adsorbed O (whose hop to the metal is assumed), stays instead unless it's over 0.2 eV uphill in free energy, with that H adsorbed or gone as H₂ at 0.1 Pa, and always where we lack the H's energy. The layer is then taken to be complete, unless heat removes one of its molecules, or takes one over the top of a scission on a metal (other than a β hydrogen's), within a second, which may only thin it, and the precursor then has no rate. Nor has it where a form that wouldn't last crosses such a top, or loses one of two fragments other than H, sooner than it returns to the gas. Otherwise, where no form stays the surface is taken to be clean, though a few molecules may still break there, and where only another form does, whose layer wasn't calculated, the precursor has no rate. A layer is full by our own cut-off on what a further molecule gains, and a missing molecule's site is as it was before the inhibitor came. Further bonds, cross-links and reactions of a molecule's leftover ligands are left out, and only a few sorts of loss were searched. A form that has given off a by-product is assumed not to return, though on a hydroxylated oxide it might, by taking a neighbouring OH's proton.", "the_inhibitor's_fate": {"W(110)": {"note": "These leave out its decomposition, which has no calculated rate.", "r²SCAN+rVV10": ["stays unless it decomposes", "stays unless it decomposes", "stays unless it decomposes"], "rev-vdW-DF2": ["stays unless it decomposes", "stays unless it decomposes", "stays unless it decomposes"], "optB88-vdW": ["stays unless it decomposes", "stays unless it decomposes", "stays unless it decomposes"]}, "SiOCH": {"r²SCAN+rVV10": ["doesn't stay", "doesn't stay", "doesn't stay"], "rev-vdW-DF2": ["doesn't stay", "doesn't stay", "doesn't stay"], "optB88-vdW": ["doesn't stay", "doesn't stay", "doesn't stay"], "HSE06-D3(BJ)": ["doesn't stay", "doesn't stay", "doesn't stay"], "ωB97M-V": ["doesn't stay", "doesn't stay", "doesn't stay"]}}, "log10_of_the_precursor's_uptake_on_W(110)_over_that_on_SiOCH": {"without the inhibitor": {"r²SCAN+rVV10": [0.0, 0.0, 0.0], "rev-vdW-DF2": [0.0, 0.0, 0.0], "optB88-vdW": [0.0, 0.0, 0.0], "spread": [0.0, 0.0, 0.0]}}, "at_250_C": {"the inhibitor": "By r²SCAN+rVV10, on W(110) the inhibitor stays unless it decomposes, and on SiOCH it doesn't stay. On W(110) H₂O removes a better-held molecule of the layer in about 10^1 s (C₅H₄N* + H₂O → pyridine + OH*, +0.4 eV), which may only thin it, as it's crowded. What that leaves can differ from the calculated gap. On W(110) no rate is given for the layer's loss by heat.", "without the inhibitor": "By r²SCAN+rVV10, on W(110) the precursor binds by 4.0 eV and stays, and is assumed to be taken up at every collision, which is an upper limit, as any barrier on its way in is left out. On SiOCH the precursor is taken up by reacting (O–H* + Hf(NMe₂)₄ → O–Hf(NMe₂)₃* + HNMe₂), at about 10^4 s⁻¹. On SiOCH DFT didn't search for a barrier on the way to that path's start, so the rate may be too high. Its calculated uptake is within tenfold on the two by all 3 methods. It's over 1 s⁻¹ on both by all 3 methods."}}, "run_times": {"about": "Measured hours of all the calculations that this pair draws on, most of which other records share. A card is a GPU.", "programs": ["dft", "dft", "PET-MAD-S 1.6.0", "simple-dftd3 1.7"], "r²SCAN+rVV10": {"core_hours": 1021.95}, "rev-vdW-DF2": {"core_hours": 151.98}, "optB88-vdW": {"core_hours": 146.49}, "HSE06-D3(BJ)": {"core_hours": 0.09, "card_hours": 0.03}, "ωB97M-V": {"core_hours": 0.3, "card_hours": 0.07}, "searches, and other runs": {"core_hours": 343.92, "card_hours": 0.19}}}